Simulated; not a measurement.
{"series": "Exchange of NEt2 in Si(NEt2)Z3 with HF, in the gas", "what_changes": "the ligand Z, which stays", "about": "These values are gathered from the members' own records, and the series may have further members that aren't given here. A pair of members is compared in the methods that have both. The methods disagree on it if two put it in opposite orders, each by more than any stated margin, and it's otherwise too close to tell if one is within that margin. Signs are counted likewise. A percentage is null where the mean size is within the margin. Agreement between methods doesn't show that they're right.", "quantities": [{"quantity": "the reaction's enthalpy at 298 K, in kJ/mol", "methods_and_checks": ["Single points, in Gaussian bases, on PBE0-D3(BJ) structures, with shared vibrational and spin–orbit terms. CCSD(T) is in a triple-zeta basis, with MP2's correction to quadruple zeta. A member may never have been made. The check that follows covers only the members that are marked as within it. On 30 measured exchange enthalpies (nearly all the mean, per ligand, of replacing all of a centre's halides, methyls or hydrides with HF or water), ωB97M-V is off by a mean of 5 kJ/mol (11%), and passes the marks that were set beforehand."], "members": [{"member": "SiH3(NEt2) (Z = H)", "ωB97M-V": -83.2, "PBE0-D3(BJ)": -77.1, "r²SCAN-D4": -87.3, "ωB97M(2)": -83.0, "CCSD(T)": -82.9}, {"member": "SiMe3(NEt2) (Z = Me)", "ωB97M-V": -98.6, "PBE0-D3(BJ)": -94.6, "r²SCAN-D4": -106.2, "ωB97M(2)": -98.3, "CCSD(T)": -96.2}, {"member": "Si(NEt2)4 (Z = NEt2, diethylamido)", "ωB97M-V": -98.1, "PBE0-D3(BJ)": -101.2, "r²SCAN-D4": -111.5, "ωB97M(2)": -100.1}], "agreement": {"margin": 4.0, "all methods": {"on_each_member's_sign": {"agree": 3, "disagree": 0}, "on_each_pair's_order": {"agree": 2, "disagree": 0, "too_close_to_tell": 1}}, "PBE0-D3(BJ) against ωB97M-V": {"on_each_member's_sign": {"agree": 3, "disagree": 0}, "on_each_pair's_order": {"agree": 2, "disagree": 0, "too_close_to_tell": 1}, "mean_difference": 2.33, "mean_absolute_difference_as_percent_of_the_mean_size": 4.7, "mean_absolute_difference_in_changes_between_members_as_percent_of_their_mean_size": 59.7}, "r²SCAN-D4 against ωB97M-V": {"on_each_member's_sign": {"agree": 3, "disagree": 0}, "on_each_pair's_order": {"agree": 2, "disagree": 0, "too_close_to_tell": 1}, "mean_difference": -8.37, "mean_absolute_difference_as_percent_of_the_mean_size": 9.0, "mean_absolute_difference_in_changes_between_members_as_percent_of_their_mean_size": 60.4}, "ωB97M(2) against ωB97M-V": {"on_each_member's_sign": {"agree": 3, "disagree": 0}, "on_each_pair's_order": {"agree": 2, "disagree": 0, "too_close_to_tell": 1}, "mean_difference": -0.5, "mean_absolute_difference_as_percent_of_the_mean_size": 0.9, "mean_absolute_difference_in_changes_between_members_as_percent_of_their_mean_size": 14.9}, "CCSD(T) against ωB97M-V": {"on_each_member's_sign": {"agree": 2, "disagree": 0}, "on_each_pair's_order": {"agree": 1, "disagree": 0}, "mean_difference": 1.35, "mean_absolute_difference_as_percent_of_the_mean_size": 1.5, "mean_absolute_difference_in_changes_between_members_as_percent_of_their_mean_size": 13.6}}}, {"quantity": "the saddle point's enthalpy over the separate reactants at 298 K, in kJ/mol", "methods_and_checks": ["Single points, in Gaussian bases, on PBE0-D3(BJ) structures, with shared vibrational and spin–orbit terms. CCSD(T) is in a triple-zeta basis, with MP2's correction to quadruple zeta. A member may never have been made. The check that follows covers only the members that are marked as within it. A check on 9 measured activation energies (of β-hydride elimination from alkyls of B, Al and Ga, and of the decay of SiH4, Si2H6 and GeH4) missed its marks, as only 5 gave a saddle in PBE0. With ωB97M-V added for such saddles, 9 of the same cases give one, and ωB97M-V is off by a mean of 10 kJ/mol (6.3%), and most on Si2H6, whose saddle lies under its products. Its changes between like molecules are 83% off, and too few are clear for a verdict. Any complex of the two reactants isn't calculated here. Where a Lewis acid meets a base such as NH3 or H2O, the barrier from their complex can be higher by 100 kJ/mol or more."], "members": [{"member": "SiH3(NEt2) (Z = H)", "ωB97M-V": 3.6, "PBE0-D3(BJ)": 1.1, "r²SCAN-D4": -6.0, "ωB97M(2)": 6.6, "CCSD(T)": 12.2}, {"member": "SiMe3(NEt2) (Z = Me)", "ωB97M-V": 10.9, "PBE0-D3(BJ)": 13.3, "r²SCAN-D4": 4.4, "ωB97M(2)": 14.1, "CCSD(T)": 20.5}, {"member": "Si(NEt2)4 (Z = NEt2, diethylamido)", "ωB97M-V": 41.8, "PBE0-D3(BJ)": 43.4, "r²SCAN-D4": 34.8, "ωB97M(2)": 43.3}], "agreement": {"margin": 4.0, "all methods": {"on_each_member's_sign": {"agree": 2, "disagree": 1}, "on_each_pair's_order": {"agree": 3, "disagree": 0}}, "PBE0-D3(BJ) against ωB97M-V": {"on_each_member's_sign": {"agree": 2, "disagree": 0, "too_close_to_tell": 1}, "on_each_pair's_order": {"agree": 3, "disagree": 0}, "mean_difference": 0.5, "mean_absolute_difference_as_percent_of_the_mean_size": 11.5, "mean_absolute_difference_in_changes_between_members_as_percent_of_their_mean_size": 12.8}, "r²SCAN-D4 against ωB97M-V": {"on_each_member's_sign": {"agree": 2, "disagree": 0, "too_close_to_tell": 1}, "on_each_pair's_order": {"agree": 3, "disagree": 0}, "mean_difference": -7.7, "mean_absolute_difference_as_percent_of_the_mean_size": 41.0, "mean_absolute_difference_in_changes_between_members_as_percent_of_their_mean_size": 8.1}, "ωB97M(2) against ωB97M-V": {"on_each_member's_sign": {"agree": 2, "disagree": 0, "too_close_to_tell": 1}, "on_each_pair's_order": {"agree": 3, "disagree": 0}, "mean_difference": 2.57, "mean_absolute_difference_as_percent_of_the_mean_size": 13.7, "mean_absolute_difference_in_changes_between_members_as_percent_of_their_mean_size": 4.5}, "CCSD(T) against ωB97M-V": {"on_each_member's_sign": {"agree": 1, "disagree": 0, "too_close_to_tell": 1}, "on_each_pair's_order": {"agree": 1, "disagree": 0}, "mean_difference": 9.1, "mean_absolute_difference_as_percent_of_the_mean_size": 125.5, "mean_absolute_difference_in_changes_between_members_as_percent_of_their_mean_size": 13.7}}}]}